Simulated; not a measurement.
{"formula": "NaTl3Np3S8", "space_group": "R-3m", "property": "magnetic ordering temperature, exchange couplings and magnons", "method": {"name": "r²SCAN linear response, with a classical Monte Carlo", "program": "The DFT code and UppASD 6.0.2", "known_error": "Our tests had too few crystals with such spins to give its error."}, "notes": ["These values belong to the calculated collinear order, which may well not be the real one, and another order would have others.", "The spins are turned slightly, with all the electrons free to relax, and the energy is mapped on E = −Σ J e·e over pairs of unit vectors, so a positive J favours parallel spins.", "The response is on a k-mesh of 64 points, with 162 empty bands and a smearing of 0.05 eV.", "The Curie–Weiss temperature is much rougher than an ordering temperature, and can have the wrong sign where couplings compete.", "With the same couplings, quantum spins S would have mean-field and Curie–Weiss temperatures (S + 1)/S times as large as these classical ones.", "The remaining notes are on the crystal's structure and ground state.", "A partly filled 5f shell has several states in r²SCAN, and a calculation can end in one that is up to 0.1 eV per atom above the lowest, with another gap and another ranking of the magnetic orders.", "The ground state's moments on neptunium are the spins alone, without the orbital moments that spin–orbit coupling brings. The real moments on neptunium, and their order, may be quite different, or they may vanish.", "r²SCAN puts the filled 5f levels of neptunium too high and the empty ones too low, so the real gap may be much wider than r²SCAN's.", "With spin–orbit coupling a gap in r²SCAN+rVV10 is usually too narrow, so it needn't be nearer the real one than the gap without.", "r²SCAN+rVV10 can choose the wrong magnetic order, or give one to a crystal that really has none."], "caution": "Some of these results are doubtful; see the notes after them.", "structure": {"cell": {"a": 8.044, "c": 21.896}, "sites": [["Na", "3a", 0, 0, 0], ["Tl", "9d", 0.5, 0, 0.5], ["Np", "9e", 0.5, 0, 0], ["S", "6c", 0, 0, 0.2651], ["S", "18h", 0.1566, 0.8434, 0.6008]], "relaxed_in": "r²SCAN+rVV10", "starting_structure": "a calculated one from the Alexandria database"}, "values": {"curie_temperature_K": null}, "ground_state": {"method": "r²SCAN+rVV10", "program": "dft", "energy_above_hull_meV_per_atom": 72, "magnetic_order": "ferrimagnetic"}, "notes_on_the_results": {"notes": ["Because of the f moments of Np, none of the figures below is given as a value.", "In this calculation it is an insulator. Its spins are Np 2.97 μB, with what they induce around them. Spin–orbit coupling is left out, and the functional describes the f moments of Np badly, so what follows may be far from the truth.", "The chief couplings in meV, each with the first atom's number of such neighbours and how their spins lie: Np–Np +5.96 (4 at 4.02 Å, 67% opposed), +0.05 (4 at 6.97 Å, 67% opposed), −0.09 (4 at 8.65 Å, parallel), −0.03 (2 at 8.65 Å, parallel).", "All of one atom's couplings add up to: Np −7.88 meV. In such a sum each counts as positive where it favours this order. The model fades them out between 7 and 14 Å, and each sum is of the faded ones, though the chief couplings are given whole. Pairs that the crystal's symmetry relates have different couplings in this order, which no Heisenberg model on a rigid lattice would give. The couplings are therefore averaged, and then add up to: Np −8.59 meV. In the model, parallel spins lie 16 meV per spin below this order, with the structure held.", "Cooled in UppASD, the model ends in another collinear order, 17 meV per spin below this order. In that state the Np–Np pairs at 4.02 Å that are opposed in this order have a mean cosine of +1.00, and the Np–Np pairs at 8.65 Å that are parallel in this order have a mean cosine of −1.00. That is for the averaged couplings. With those that were calculated, a small turn lowers this order's energy markedly, so a canted state or another order may lie lower.", "In a classical Monte Carlo (UppASD) the cooled state orders at 53 K, against 96 K in mean field. That state isn't the collinear order that was calculated. Couplings from small turns may not hold so far from the calculated order, so they suggest only that turning some spins would lower it. The Curie–Weiss temperature is +90 K for these classical spins. In a ferrimagnet the Curie–Weiss temperature describes only the susceptibility far above the transition, and says little about the transition itself.", "In our tests this response put near neighbours' couplings up to about 4 meV too far in favour of the order that it started from. With couplings as weak as these, that can decide whether the order is stable, and raise its temperature and its magnons' energies and speeds."]}, "run_times": {"this_property": ["r²SCAN single point (15 atoms, 48 k-points, spin-polarised, light settings): 81 s on 16 vCPUs (Intel Xeon).", "r²SCAN single point with exchange couplings (15 atoms, 4×4×4 k-mesh, spin-polarised): 7.3 min on 32 vCPUs (Intel Xeon).", "UppASD, classical Heisenberg Monte Carlo temperature scan with the model's ground state (3 spins and 114 couplings per cell, supercells of some thousands of spins): 31 s on 16 vCPUs (AMD EPYC).", "Together these used 4.4 vCPU-hours."]}}